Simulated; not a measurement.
{"reaction": "AsH2(NHMe) → AsH2 + NHMe", "what": "Loss of NHMe from (methylamino)arsine as a radical, in the gas", "ligands": {"NHMe": "methylamido"}, "about": "Each species is calculated as one uncharged molecule in vacuum, in its lowest form found, whatever its form in a real solid, liquid or vapour. Molecules are chosen to fill series, and some have never been made.", "series": ["Loss of NHMe from MH2(NHMe) as a radical, in the gas", "Loss of X from AsH2X as a radical, in the gas", "Loss of NHMe from As(NHMe)Z2 as a radical, in the gas"], "method": {"program": "The DFT code, in Gaussian basis sets, with all electrons and scalar relativity (X2C).", "structures": "Shapes, conformers and spins were searched with the learned potential OrbMol-v2. The lowest few of each spin were then relaxed in PBE0-D3(BJ), which also gave the harmonic vibrations. That used x2c-TZVPPall on C and H, and the energies' basis on other atoms.", "energies": "Single points on those structures, each with a search for lower electronic states, in x2c-TZVPPall (quadruple zeta from K on) with added diffuse functions, and with no counterpoise correction. Open shells are unrestricted, and so is a singlet where that lowers it. Each species has the spin that is lowest in ωB97M-V, which is the main method. ωB97M(2) is a double hybrid.", "CCSD(T)": "On restricted Hartree–Fock orbitals, in x2c-TZVPPall, plus MP2's change on going to x2c-QZVPPall with added diffuse functions. Hf to Hg instead have cc-pwCVTZ-PP and cc-pwCVQZ-PP, with core potentials. The valence is correlated, with any shells just under it, and the rest is frozen. It isn't extrapolated to a complete basis.", "thermal_terms": "An ideal gas at 1 bar, of rigid rotors with PBE0-D3(BJ)'s unscaled harmonic vibrations. The entropy of modes under about 100 cm⁻¹ is damped by Grimme's formula. Only one conformer counts, so entropies and free energies of floppy molecules are rough. All the methods share these terms, and the spin–orbit shift.", "charges_and_bond_orders": "Intrinsic charges and spin populations come from the DFT code's own form of intrinsic atomic orbitals, and bond orders are Wiberg–Mayer indices in similar orbitals.", "spin_orbit_coupling": "Only degenerate radicals' first-order lowering is counted, from their PBE0 orbitals, or for a free atom from the DFT code's built-in PBE atom."}, "check_against_measurements": "This reaction counts as unchecked, as the check had too few cases like it. On 36 measured main-group bond enthalpies (nearly all to H, halogens or alkyls, and none of them to Ga or In), ωB97M-V is off by a mean of 10 kJ/mol (3.1%), and passes the marks that were set beforehand.", "check_of_the_search": "Of 139 random reactions that were searched again, with 2.5 times the effort and other random starts, 0 of 263 species and 2 of 32 saddles came out over 4 kJ/mol lower. The largest fall in a barrier was 41 kJ/mol (13%). The reaction enthalpies moved by a mean of 0.1 kJ/mol (0.04%). That leaves out 1 whose repeat hadn't ended.", "products_less_reactants": {"enthalpy_at_298_K_kJ_per_mol": {"ωB97M-V": 245.5, "PBE0-D3(BJ)": 240.4, "r²SCAN-D4": 226.3, "ωB97M(2)": 256.2, "CCSD(T)": 247.9}, "agreement": "The 5 values agree on its sign. They span 30 kJ/mol, or 12% of ωB97M-V's.", "its_parts_kJ_per_mol": {"ωB97M-V electronic energy": 262.9, "spin–orbit shift": 0.0, "PBE0-D3(BJ) zero-point energy": -23.4, "heating to 298 K": 6.0}, "PBE0-D3(BJ)_entropy_at_298_K_J_per_mol_K": 166, "ωB97M-V_Gibbs_energy_at_1_bar_kJ_per_mol": {"298 K": 196, "500 K": 162, "700 K": 129}, "D3(BJ)_dispersion's_part_of_PBE0's_value_kJ_per_mol": 7.2}, "the_broken_bond_in_PBE0-D3(BJ)": {"ligand": "NHMe", "distances_Å": {"As–N": 1.844}, "bond_order": 0.95, "relaxed_force_constant_N_per_m": 294, "ligand's_intrinsic_charge_e": -0.26, "ligand's_Bader_charge_e": -0.46, "electronic_energy_to_part_the_unrelaxed_fragments_kJ_per_mol": 262, "their_relaxation_afterwards_kJ_per_mol": {"the rest": 0, "the ligand": -5}}, "ceilings_on_the_rate": {"method": "A rough ceiling, as no path was searched: the equilibrium constant, times the rate at which the two products would rejoin if every collision of hard spheres 5 Å across did so, and at most kT/h. A barrier to rejoining, a change of spin or the need to line up makes the real rate lower, perhaps by powers of ten. It's the forward rate alone, in the high-pressure limit, so a small molecule at a reactor's pressure can be far slower, and a surface far faster. The rates aren't checked against measurements, and an error of 10 kJ/mol changes one 8-fold at 300 °C. The methods share their entropies, whose error can be tenfold too, and isn't in the spread.", "200 °C": {"log10_of_the_rate_per_s": {"ωB97M-V": -8.5, "PBE0-D3(BJ)": -7.9, "r²SCAN-D4": -6.4, "ωB97M(2)": -9.7, "CCSD(T)": -8.8}, "spread_across_methods_in_powers_of_ten": 3.3, "in_ωB97M-V": {"set_by": "the products' parting", "ΔH_kJ_per_mol": 246, "log10_of_the_prefactor_of_exp(−ΔH/RT)_per_s": 18.6}}, "300 °C": {"log10_of_the_rate_per_s": {"ωB97M-V": -3.8, "PBE0-D3(BJ)": -3.3, "r²SCAN-D4": -2.1, "ωB97M(2)": -4.8, "CCSD(T)": -4.0}, "spread_across_methods_in_powers_of_ten": 2.7, "in_ωB97M-V": {"set_by": "the products' parting", "ΔH_kJ_per_mol": 245, "log10_of_the_prefactor_of_exp(−ΔH/RT)_per_s": 18.5}}, "400 °C": {"log10_of_the_rate_per_s": {"ωB97M-V": -0.5, "PBE0-D3(BJ)": -0.1, "r²SCAN-D4": 1.0, "ωB97M(2)": -1.4, "CCSD(T)": -0.7}, "spread_across_methods_in_powers_of_ten": 2.3, "in_ωB97M-V": {"set_by": "the products' parting", "ΔH_kJ_per_mol": 244, "log10_of_the_prefactor_of_exp(−ΔH/RT)_per_s": 18.4}}}, "species": [{"species": "AsH2(NHMe)", "name": "(methylamino)arsine", "formula": "CH6AsN", "spin": "singlet", "starts_relaxed": {"by the learned potential": 24, "by DFT, until clearly higher": 1}, "in_PBE0-D3(BJ)": {"bonds_to_the_centre": [{"ligand": "H", "count": 1, "distances_Å": {"As–H": 1.522}, "bond_order": 0.97, "relaxed_force_constant_N_per_m": 276, "ligand's_intrinsic_charge_e": -0.04}, {"ligand": "H", "count": 1, "distances_Å": {"As–H": 1.539}, "bond_order": 0.94, "relaxed_force_constant_N_per_m": 251, "ligand's_intrinsic_charge_e": -0.07}, {"ligand": "NHMe", "count": 1, "distances_Å": {"As–N": 1.844}, "bond_order": 0.95, "relaxed_force_constant_N_per_m": 294, "ligand's_intrinsic_charge_e": -0.26}], "angles_degrees": {"H–As–H": [91], "H–As–N": [95, 99]}, "centre's_charge_e": {"intrinsic": 0.37, "Bader": 1.05}, "dipole_moment_D": 1.07, "highest_filled_level_eV": -6.92, "orbital_gap_eV": 6.52, "zero_point_energy_kJ_per_mol": 184.1, "entropy_at_298_K_J_per_mol_K": 304, "strongest_harmonic_infrared_bands_[cm⁻¹,km/mol]": [[531, 85], [1152, 38], [2084, 168], [2177, 112], [2985, 67]], "atoms_Å": "As 0.000 0.000 0.000; H 0.362 0.121 1.473; H 1.448 0.329 -0.404; C 0.080 2.829 0.231; N -0.738 1.686 -0.115; H -0.498 3.750 0.115; H 0.999 2.919 -0.365; H 0.375 2.755 1.280; H -1.183 1.797 -1.015"}}, {"species": "AsH2", "name": "arsenic dihydride", "formula": "H2As", "spin": "doublet", "⟨S²⟩_in_ωB97M-V": 0.753, "starts_relaxed": {"by the learned potential": 8, "by DFT, until clearly higher": 3}, "in_PBE0-D3(BJ)": {"bonds_to_the_centre": [{"ligand": "H", "count": 2, "distances_Å": {"As–H": 1.523}, "bond_order": 1.0, "relaxed_force_constant_N_per_m": 280, "ligand's_intrinsic_charge_e": -0.01}], "angles_degrees": {"H–As–H": [91]}, "centre's_charge_e": {"intrinsic": 0.02, "Bader": 0.55}, "centre's_intrinsic_spin_population": 1.05, "dipole_moment_D": 0.19, "highest_filled_level_eV": -6.86, "orbital_gap_eV": 3.76, "zero_point_energy_kJ_per_mol": 32.2, "entropy_at_298_K_J_per_mol_K": 225, "strongest_harmonic_infrared_bands_[cm⁻¹,km/mol]": [[1001, 18], [2181, 99], [2194, 110]], "atoms_Å": "As 0.000 0.000 0.000; H -0.343 -0.314 1.450; H 1.233 -0.890 0.081"}}, {"species": "NHMe", "name": "methylaminyl radical", "formula": "CH4N", "smiles": "C[NH]", "spin": "doublet", "⟨S²⟩_in_ωB97M-V": 0.754}], "run_times": ["search over shapes, conformers and spins, with the learned potential OrbMol-v2, 3 runs (3 to 9 atoms): 10 to 60 s each on 4 vCPUs (AMD EPYC).", "PBE0-D3(BJ) relaxations and vibrations, in the DFT code, 3 runs (3 to 9 atoms): 23 to 95 s each on 4 vCPUs (AMD EPYC).", "single points in four functionals, with PBE0's charges and bond orders, in the DFT code, 3 runs (3 to 9 atoms): 12 to 72 s each on 4 vCPUs (AMD EPYC).", "CCSD(T) in a triple-zeta basis, and MP2 in a quadruple-zeta one, in the DFT code (9 atoms): 26 s on 8 vCPUs (AMD EPYC).", "CCSD(T) in a triple-zeta basis, and MP2 in a quadruple-zeta one, in the DFT code, 2 runs (3 to 6 atoms): 5 to 11 s each on 4 vCPUs (AMD EPYC).", "PBE0-D3(BJ) single points of the two unrelaxed fragments, in the DFT code (3 atoms): 7 s on 4 vCPUs (AMD EPYC)."]}